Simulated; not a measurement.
{"formula": "MoRuSi", "space_group": "Pnma", "property": "relaxed structure and formation energy", "method": {"name": "r²SCAN", "program": "dft", "known_error": "On alloys and other crystals with few anions or none in our tests, it missed measured formation enthalpies by 0.05 eV per atom and volumes by 1.5% on average. Its competing phases and elements may have used any of our builds. Put on one zero, their energies agreed within 0.13 meV per atom in nine of ten, but about one magnetic run in fifty ended in another state."}, "notes": ["A learned potential took the relaxation's first steps, and DFT finished it. No distortion of lower symmetry was looked for, except any that an order of spins or orbitals brings, so the crystal may be unstable against one.", "The hull is built from a list of measured and predicted phases of these elements, in the same method. Most of those were relaxed by a learned potential and then loosely by DFT, which in a few left the potential's cell as it was.", "In our tests the cohesive energies of 22 transition metals missed by 0.4 eV per atom on average, and a compound carries its elements' errors in proportion.", "The states at the Fermi level are averaged over about 0.1 eV.", "The formation energy is relative to bcc Mo, hcp Ru and diamond Si.", "Our list of phases has no other structure of this formula, so none was compared."], "values": {"formation_energy_eV_per_atom": -0.402, "energy_above_hull_meV_per_atom": 55, "cohesive_energy_eV_per_atom": 5.93, "band_gap_eV": 0.0, "states_at_fermi_level_per_eV_per_atom": 0.5, "unenhanced_sommerfeld_coefficient_mJ_per_K2_per_mol_of_atoms": 1.17, "density_g_per_cm3": 8.94, "volume_Å3_per_atom": 13.93, "magnetic_order": "none", "dimensions_of_bonding": 3, "is_polar": false, "nearest_neighbours_Å": {"Ru–Si": 2.35, "Mo–Si": 2.62}, "neighbours": {"Mo": "5 Si (1 at 2.62, 2 at 2.64 and 2 at 2.70 Å), 6 Ru (3 at 2.86, 1 at 2.88 and 2 at 2.90 Å) and 4 Mo (2 at 3.14 and 2 at 3.30 Å)", "Ru": "4 Si (2 at 2.35, 1 at 2.37 and 1 at 2.41 Å), 2 Ru at 2.77 Å and 6 Mo (3 at 2.86, 1 at 2.88 and 2 at 2.90 Å) [distorted cuboctahedron]", "Si": "4 Ru (2 at 2.35, 1 at 2.37 and 1 at 2.41 Å) and 5 Mo (1 at 2.62, 2 at 2.64 and 2 at 2.70 Å)"}, "shortest_distances_of_other_pairs_Å": {"Si–Si": 3.6}, "lowest_mixture_of_other_formulas": [{"formula": "MoRu3Si2", "space_group": "P4/mmm", "share_of_atoms": 0.5, "formation_energy_eV_per_atom": -0.476, "structure_is_from": "Alexandria"}, {"formula": "Mo3Si", "space_group": "Pm-3n", "share_of_atoms": 0.333, "formation_energy_eV_per_atom": -0.329, "structure_is_from": "the Materials Project"}, {"formula": "RuSi", "space_group": "P2_13", "share_of_atoms": 0.167, "formation_energy_eV_per_atom": -0.66, "structure_is_from": "the Materials Project"}], "energy_above_that_mixture_meV_per_atom": 55}, "structure": {"cell": {"a": 6.242, "b": 3.758, "c": 7.127}, "sites": [["Mo", "4c", 0.0228, 0.25, 0.1751], ["Ru", "4c", 0.1479, 0.25, 0.561], ["Si", "4c", 0.2682, 0.25, 0.8764]], "relaxed_in": "r²SCAN", "before_relaxation": {"source": "a calculated one from the Alexandria database", "space_group": "Pnma", "cell": {"a": 6.168, "b": 3.867, "c": 7.141}, "sites": [["Mo", "4c", 0.0219, 0.25, 0.1812], ["Ru", "4c", 0.1474, 0.25, 0.5613], ["Si", "4c", 0.2621, 0.25, 0.8801]]}}, "notes_on_the_results": {"notes": ["No lower state came from starting with parallel or opposed spins."]}, "run_times": {"relaxation_and_ground_state": ["The learned potential PET-MAD, first guess at the structure, which DFT may not use (12 atoms): 12 s on 4 vCPUs (AMD EPYC).", "r²SCAN single point, 9 runs (12 atoms): from 11 s (200 k-points, light settings) to 36 s (200 k-points, spin-polarised, light settings) on 4 vCPUs (AMD EPYC), summing to 3.3 min.", "r²SCAN single point, 3 runs (spin-polarised, light settings): from 10 s (12 atoms, 200 k-points) to 23 s (24 atoms, 96 k-points) on 16 vCPUs (AMD EPYC), summing to 55 s.", "r²SCAN relaxation (12 atoms, 224 k-points, 8 steps): 12 s on 16 vCPUs (AMD EPYC).", "r²SCAN single point with band energies (12 atoms, 280 k-points, bands at 246 k-points): 15 s on 16 vCPUs (AMD EPYC).", "Together these used 36 vCPU-minutes."]}}